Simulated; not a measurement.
{"formula": "ZnS", "space_group": "P3m1", "property": "electric field gradients and quadrupole couplings", "method": {"name": "r²SCAN", "program": "dft", "known_error": "In our tests on 74 crystals, 83 quadrupole couplings of various elements lay typically 10% from the measured ones, and within 25% four times in five, though small ones can be far off."}, "notes": ["The gradients are for atoms at rest. Vzz is the tensor's principal value of largest size. A coupling is the size of eQVzz/h, for the isotope's tabulated quadrupole moment Q (Stone, IAEA, INDC(NDS)-0833, 2021). A site's number counts its element's sites in the structure's order.", "The remaining notes are on the crystal's structure and ground state.", "The gap in r²SCAN is typically 20 to 30% too narrow, by our tests."], "structure": {"cell": {"a": 3.809, "c": 43.623}, "sites": [["Zn", "1a", 0, 0, 0], ["Zn", "1a", 0, 0, 0.143], ["Zn", "1a", 0, 0, 0.2861], ["Zn", "1a", 0, 0, 0.4291], ["Zn", "1a", 0, 0, 0.6431], ["Zn", "1a", 0, 0, 0.786], ["Zn", "1b", "1/3", "2/3", 0.0714], ["Zn", "1b", "1/3", "2/3", 0.2145], ["Zn", "1b", "1/3", "2/3", 0.3576], ["Zn", "1b", "1/3", "2/3", 0.5718], ["Zn", "1b", "1/3", "2/3", 0.8573], ["Zn", "1c", "2/3", "1/3", 0.5004], ["Zn", "1c", "2/3", "1/3", 0.7145], ["Zn", "1c", "2/3", "1/3", 0.9287], ["S", "1a", 0, 0, 0.0535], ["S", "1a", 0, 0, 0.1966], ["S", "1a", 0, 0, 0.3396], ["S", "1a", 0, 0, 0.4826], ["S", "1a", 0, 0, 0.6966], ["S", "1a", 0, 0, 0.8395], ["S", "1b", "1/3", "2/3", 0.125], ["S", "1b", "1/3", "2/3", 0.2681], ["S", "1b", "1/3", "2/3", 0.4112], ["S", "1b", "1/3", "2/3", 0.6253], ["S", "1b", "1/3", "2/3", 0.9108], ["S", "1c", "2/3", "1/3", 0.5539], ["S", "1c", "2/3", "1/3", 0.7681], ["S", "1c", "2/3", "1/3", 0.9822]], "relaxed_in": "r²SCAN", "starting_structure": "a calculated one from the Materials Project"}, "values": {"sites": {"Zn1": {"Vzz_1e21_V_per_m2": 0.04, "asymmetry": 0.0, "Vzz_axis": "along c (towards a neighbouring S)", "isotope": "67Zn", "quadrupole_coupling_size_MHz": 0.118, "highest_NQR_line_MHz": 0.035}, "Zn2": {"Vzz_1e21_V_per_m2": -0.008, "asymmetry": 0.0, "Vzz_axis": "along c (towards a neighbouring S)", "isotope": "67Zn", "quadrupole_coupling_size_MHz": 0.023, "highest_NQR_line_MHz": 0.007}, "Zn3": {"Vzz_1e21_V_per_m2": -0.008, "asymmetry": 0.0, "Vzz_axis": "along c (towards a neighbouring S)", "isotope": "67Zn", "quadrupole_coupling_size_MHz": 0.024, "highest_NQR_line_MHz": 0.007}, "Zn4": {"Vzz_1e21_V_per_m2": 0.055, "asymmetry": 0.0, "Vzz_axis": "along c (towards a neighbouring S)", "isotope": "67Zn", "quadrupole_coupling_size_MHz": 0.163, "highest_NQR_line_MHz": 0.049}, "Zn5": {"Vzz_1e21_V_per_m2": 0.043, "asymmetry": 0.0, "Vzz_axis": "along c (towards a neighbouring S)", "isotope": "67Zn", "quadrupole_coupling_size_MHz": 0.128, "highest_NQR_line_MHz": 0.038}, "Zn6": {"Vzz_1e21_V_per_m2": 0.057, "asymmetry": 0.0, "Vzz_axis": "along c (towards a neighbouring S)", "isotope": "67Zn", "quadrupole_coupling_size_MHz": 0.169, "highest_NQR_line_MHz": 0.051}, "Zn7": {"Vzz_1e21_V_per_m2": -0.039, "asymmetry": 0.0, "Vzz_axis": "along c (towards a neighbouring S)", "isotope": "67Zn", "quadrupole_coupling_size_MHz": 0.115, "highest_NQR_line_MHz": 0.034}, "Zn8": {"Vzz_1e21_V_per_m2": -0.012, "asymmetry": 0.0, "Vzz_axis": "along c (towards a neighbouring S)", "isotope": "67Zn", "quadrupole_coupling_size_MHz": 0.036, "highest_NQR_line_MHz": 0.011}, "Zn9": {"Vzz_1e21_V_per_m2": -0.031, "asymmetry": 0.0, "Vzz_axis": "along c (towards a neighbouring S)", "isotope": "67Zn", "quadrupole_coupling_size_MHz": 0.091, "highest_NQR_line_MHz": 0.027}, "Zn10": {"Vzz_1e21_V_per_m2": 0.026, "asymmetry": 0.0, "Vzz_axis": "along c (towards a neighbouring S)", "isotope": "67Zn", "quadrupole_coupling_size_MHz": 0.077, "highest_NQR_line_MHz": 0.023}, "Zn11": {"Vzz_1e21_V_per_m2": 0.027, "asymmetry": 0.0, "Vzz_axis": "along c (towards a neighbouring S)", "isotope": "67Zn", "quadrupole_coupling_size_MHz": 0.078, "highest_NQR_line_MHz": 0.024}, "Zn12": {"Vzz_1e21_V_per_m2": 0.027, "asymmetry": 0.0, "Vzz_axis": "along c (towards a neighbouring S)", "isotope": "67Zn", "quadrupole_coupling_size_MHz": 0.081, "highest_NQR_line_MHz": 0.024}, "Zn13": {"Vzz_1e21_V_per_m2": -0.059, "asymmetry": 0.0, "Vzz_axis": "along c (towards a neighbouring S)", "isotope": "67Zn", "quadrupole_coupling_size_MHz": 0.173, "highest_NQR_line_MHz": 0.052}, "Zn14": {"Vzz_1e21_V_per_m2": 0.023, "asymmetry": 0.0, "Vzz_axis": "along c (towards a neighbouring S)", "isotope": "67Zn", "quadrupole_coupling_size_MHz": 0.069, "highest_NQR_line_MHz": 0.021}, "S1": {"Vzz_1e21_V_per_m2": 0.075, "asymmetry": 0.0, "isotope": "33S", "quadrupole_coupling_size_MHz": 0.126, "highest_NQR_line_MHz": 0.063}, "S2": {"Vzz_1e21_V_per_m2": 0.28, "asymmetry": 0.0, "isotope": "33S", "quadrupole_coupling_size_MHz": 0.469, "highest_NQR_line_MHz": 0.234}, "S3": {"Vzz_1e21_V_per_m2": 0.29, "asymmetry": 0.0, "isotope": "33S", "quadrupole_coupling_size_MHz": 0.479, "highest_NQR_line_MHz": 0.239}, "S4": {"Vzz_1e21_V_per_m2": 0.02, "asymmetry": 0.0, "isotope": "33S", "quadrupole_coupling_size_MHz": 0.034, "highest_NQR_line_MHz": 0.017}, "S5": {"Vzz_1e21_V_per_m2": 0.087, "asymmetry": 0.0, "isotope": "33S", "quadrupole_coupling_size_MHz": 0.146, "highest_NQR_line_MHz": 0.073}, "S6": {"Vzz_1e21_V_per_m2": 0.021, "asymmetry": 0.0, "isotope": "33S", "quadrupole_coupling_size_MHz": 0.035, "highest_NQR_line_MHz": 0.017}, "S7": {"Vzz_1e21_V_per_m2": 0.27, "asymmetry": 0.0, "isotope": "33S", "quadrupole_coupling_size_MHz": 0.453, "highest_NQR_line_MHz": 0.226}, "S8": {"Vzz_1e21_V_per_m2": 0.28, "asymmetry": 0.0, "isotope": "33S", "quadrupole_coupling_size_MHz": 0.464, "highest_NQR_line_MHz": 0.232}, "S9": {"Vzz_1e21_V_per_m2": 0.21, "asymmetry": 0.0, "isotope": "33S", "quadrupole_coupling_size_MHz": 0.359, "highest_NQR_line_MHz": 0.18}, "S10": {"Vzz_1e21_V_per_m2": 0.014, "asymmetry": 0.0, "isotope": "33S", "quadrupole_coupling_size_MHz": 0.023, "highest_NQR_line_MHz": 0.011}, "S11": {"Vzz_1e21_V_per_m2": 0.01, "asymmetry": 0.0, "isotope": "33S", "quadrupole_coupling_size_MHz": 0.017, "highest_NQR_line_MHz": 0.008}, "S12": {"Vzz_1e21_V_per_m2": 0.014, "asymmetry": 0.0, "isotope": "33S", "quadrupole_coupling_size_MHz": 0.024, "highest_NQR_line_MHz": 0.012}, "S13": {"Vzz_1e21_V_per_m2": 0.21, "asymmetry": 0.0, "isotope": "33S", "quadrupole_coupling_size_MHz": 0.349, "highest_NQR_line_MHz": 0.175}, "S14": {"Vzz_1e21_V_per_m2": 0.009, "asymmetry": 0.0, "isotope": "33S", "quadrupole_coupling_size_MHz": 0.014, "highest_NQR_line_MHz": 0.007}}}, "ground_state": {"method": "r²SCAN", "program": "dft", "energy_above_hull_meV_per_atom": 0, "magnetic_order": "none"}, "run_times": {"this_property": ["r²SCAN single point with electric field gradients (28 atoms, 100 k-points): 12 s on 16 vCPUs (AMD EPYC)."]}}